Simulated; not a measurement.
{"material": "amorphous Sr₀.₈La₀.₂O₀.₈N₀.₂ on monolayer MoS₂", "family": "amorphous insulators on monolayer channels", "design": {"channel": "MoS2", "host": "Sr", "guest": "La", "share": 0.2, "nitrogen": 0.2}, "what": "one cell of amorphous Sr₀.₈La₀.₂O₀.₈N₀.₂", "formula": "La10Sr40N10O40", "method": "Quenched from the melt with the learned potential PET-MAD, which also gave the vibrations, and relaxed with its cell in r²SCAN (our DFT code). The gap with vibrations is from one snapshot, so its difference from the gap at rest is noisy. A gap is at Γ. It passes over one filled level for every 20 anions, and up to as many empty ones that are spread over fewer than ten atoms. The optical permittivity is from r²SCAN in VASP.", "check_against_measurements": {"summary": "This method failed its check, against 20 barriers for holes by photoemission on MoS₂ and WS₂ of one or more layers. A change of insulator was 1.31 eV off (root mean square), where 0.5 was allowed and predicting no change gives 1.28. The values were 1.0 eV off, and the worst, one each of TiO₂ and ZnO, 2.5 eV. Three changes of channel on silica were 0.95 eV off, against 0.57. Six conduction edges by internal photoemission were from 0.4 eV too low to 1.4 eV too high. These figures are from before hydrogen was tethered to the anions in the melt. The channel's gap, which the barrier for electrons subtracts, is unchecked, as are the density, the permittivity and the bonds.", "properties": {}}, "caveats": ["By our own rule, a cell is partly crystallised if its cations' strongest Bragg peak is over half a perfect crystal's. Glassy ones have 0.15 to 0.4 of it, and some lie between.", "The hybrid's gaps of these glasses can miss those of real films by about 2 eV either way. Silica's is 9.9 eV against a measured 8.9 (Afanas'ev and Stesmans, 2000)."], "quench_ps": 13.8, "partly_crystallised": false, "gap_ev": {"r2scan": 0.813, "hse06": 1.461, "dielectric_dependent_pbe0": 2.207, "dielectric_dependent_pbe0_with_vibrations": 1.928}, "cations": {"La": {"anions_around": 5.2, "median_bond_angstrom": 2.459}, "Sr": {"anions_around": 4.75, "median_bond_angstrom": 2.518}}, "largest_force_left_ev_angstrom": 0.023, "structure_from_learned_potential": {"lattice_angstrom": [[12.98, 0.0, 0.0], [0.0, 12.98, 0.0], [0.0, 0.0, 12.98]], "sites_fractional": [["Sr", 0.0014, 0.6099, 0.7054], ["La", 0.2877, 0.6489, 0.8192], ["Sr", 0.6242, 0.8962, 0.4982], ["O", 0.0342, 0.1535, 0.6211], ["La", 0.1955, 0.9141, 0.2999], ["N", 0.7181, 0.0, 0.1303], ["Sr", 0.1327, 0.8365, 0.5839], ["La", 0.3967, 0.1598, 0.9895], ["O", 0.7101, 0.5514, 0.8344], ["Sr", 0.5593, 0.325, 0.1739], ["Sr", 0.9954, 0.3353, 0.6125], ["O", 0.8466, 0.6256, 0.0736], ["O", 0.3757, 0.5487, 0.163], ["O", 0.9461, 0.6895, 0.8563], ["O", 0.3908, 0.6013, 0.6458], ["Sr", 0.8365, 0.958, 0.9706], ["O", 0.8341, 0.3481, 0.5219], ["Sr", 0.8007, 0.4673, 0.162], ["Sr", 0.1413, 0.3871, 0.8283], ["O", 0.5178, 0.4313, 0.3275], ["Sr", 0.6933, 0.684, 0.9758], ["Sr", 0.601, 0.2, 0.8149], ["O", 0.2588, 0.0713, 0.3691], ["O", 0.65, 0.5297, 0.5655], ["O", 0.308, 0.8036, 0.2025], ["N", 0.3556, 0.2686, 0.1416], ["O", 0.923, 0.861, 0.0978], ["Sr", 0.4837, 0.8569, 0.2652], ["O", 0.4721, 0.6925, 0.3841], ["Sr", 0.6982, 0.0709, 0.313], ["Sr", 0.4155, 0.1076, 0.2659], ["Sr", 0.3629, 0.9383, 0.7912], ["O", 0.7668, 0.9456, 0.6248], ["Sr", 0.7746, 0.6431, 0.4732], ["O", 0.1613, 0.4168, 0.6423], ["O", 0.7491, 0.8077, 0.3838], ["Sr", 0.872, 0.5253, 0.9093], ["O", 0.8112, 0.3643, 0.9934], ["Sr", 0.6149, 0.4255, 0.9357], ["Sr", 0.3941, 0.7693, 0.5483], ["O", 0.4464, 0.5474, 0.9057], ["O", 0.1623, 0.6894, 0.6967], ["O", 0.623, 0.488, 0.1078], ["Sr", 0.8579, 0.8156, 0.7534], ["La", 0.0789, 0.0932, 0.4572], ["O", 0.9429, 0.4171, 0.7729], ["Sr", 0.1965, 0.1328, 0.7286], ["Sr", 0.3849, 0.3594, 0.7122], ["La", 0.873, 0.0831, 0.6681], ["O", 0.9302, 0.9888, 0.8024], ["Sr", 0.2181, 0.5772, 0.5608], ["Sr", 0.227, 0.3176, 0.4946], ["O", 0.915, 0.7294, 0.5905], ["Sr", 0.9983, 0.7166, 0.0295], ["O", 0.2484, 0.9709, 0.6378], ["N", 0.4334, 0.0142, 0.1052], ["Sr", 0.1791, 0.1888, 0.2164], ["Sr", 0.9446, 0.0181, 0.1915], ["O", 0.2616, 0.0556, 0.9032], ["N", 0.0811, 0.2555, 0.3755], ["O", 0.4914, 0.8972, 0.6351], ["N", 0.3311, 0.7893, 0.9054], ["Sr", 0.4144, 0.696, 0.0484], ["La", 0.9032, 0.2554, 0.8874], ["O", 0.5224, 0.0397, 0.8642], ["O", 0.5741, 0.2485, 0.9922], ["La", 0.8932, 0.2582, 0.37], ["Sr", 0.6823, 0.3974, 0.4105], ["Sr", 0.746, 0.1933, 0.0827], ["La", 0.5711, 0.5968, 0.2372], ["Sr", 0.743, 0.4062, 0.6816], ["La", 0.3406, 0.4393, 0.006], ["Sr", 0.2969, 0.6557, 0.3102], ["Sr", 0.8878, 0.8868, 0.4689], ["O", 0.071, 0.2205, 0.857], ["N", 0.1339, 0.0119, 0.1629], ["N", 0.7388, 0.2694, 0.2599], ["Sr", 0.0798, 0.0623, 0.9525], ["Sr", 0.4773, 0.531, 0.4841], ["O", 0.5662, 0.3711, 0.7477], ["N", 0.8941, 0.0825, 0.4028], ["Sr", 0.6227, 0.9338, 0.7535], ["N", 0.5856, 0.7554, 0.1257], ["N", 0.5265, 0.0067, 0.3868], ["O", 0.3275, 0.2148, 0.6134], ["O", 0.7282, 0.5527, 0.3164], ["La", 0.58, 0.9433, 0.0338], ["Sr", 0.3811, 0.0524, 0.5295], ["O", 0.3208, 0.3149, 0.8757], ["O", 0.7791, 0.2051, 0.7604], ["O", 0.2367, 0.7453, 0.4595], ["Sr", 0.5562, 0.5704, 0.7356], ["O", 0.2061, 0.5261, 0.934], ["O", 0.7091, 0.846, 0.8858], ["Sr", 0.2772, 0.92, 0.0479], ["Sr", 0.3438, 0.409, 0.2734], ["Sr", 0.7718, 0.7968, 0.1973], ["O", 0.9129, 0.1275, 0.0205], ["O", 0.3009, 0.4781, 0.434], ["O", 0.0654, 0.913, 0.4218]]}, "structure_after_r2scan": {"lattice_angstrom": [[12.968, -0.461, -0.585], [-0.461, 13.04, 0.222], [-0.585, 0.222, 12.755]], "sites_fractional": [["Sr", 0.0293, 0.6366, 0.7392], ["La", 0.3392, 0.6606, 0.8048], ["Sr", 0.6062, 0.8746, 0.5005], ["O", 0.0332, 0.1642, 0.614], ["La", 0.1825, 0.8973, 0.2879], ["N", 0.7039, 0.0035, 0.1331], ["Sr", 0.1179, 0.819, 0.5577], ["La", 0.3918, 0.1679, 0.9861], ["O", 0.7359, 0.5529, 0.8281], ["Sr", 0.5635, 0.3141, 0.1844], ["Sr", 0.0025, 0.3349, 0.658], ["O", 0.8375, 0.6316, 0.0815], ["O", 0.3831, 0.5396, 0.1668], ["O", 0.9741, 0.7156, 0.882], ["O", 0.4016, 0.5863, 0.6327], ["Sr", 0.8096, 0.9712, 0.9715], ["O", 0.853, 0.3595, 0.5363], ["Sr", 0.7972, 0.4741, 0.1747], ["Sr", 0.1685, 0.4003, 0.8498], ["O", 0.5169, 0.4156, 0.3342], ["Sr", 0.6609, 0.6745, 0.9765], ["Sr", 0.6042, 0.2008, 0.8093], ["O", 0.2552, 0.0541, 0.3552], ["O", 0.6622, 0.5299, 0.56], ["O", 0.2832, 0.7874, 0.1865], ["N", 0.3642, 0.2544, 0.1405], ["O", 0.8916, 0.8766, 0.1058], ["Sr", 0.4727, 0.8499, 0.2608], ["O", 0.4571, 0.691, 0.3866], ["Sr", 0.6936, 0.0681, 0.324], ["Sr", 0.412, 0.0953, 0.2609], ["Sr", 0.3499, 0.951, 0.7751], ["O", 0.7524, 0.9366, 0.631], ["Sr", 0.7857, 0.6436, 0.4764], ["O", 0.1826, 0.3991, 0.654], ["O", 0.7311, 0.805, 0.3924], ["Sr", 0.8898, 0.546, 0.9298], ["O", 0.819, 0.3744, 0.0046], ["Sr", 0.6432, 0.4196, 0.9322], ["Sr", 0.3737, 0.7554, 0.5376], ["O", 0.4963, 0.5644, 0.8905], ["O", 0.1953, 0.6902, 0.6784], ["O", 0.6055, 0.4805, 0.103], ["Sr", 0.8572, 0.8202, 0.7677], ["La", 0.0838, 0.0762, 0.4666], ["O", 0.9733, 0.4478, 0.8002], ["Sr", 0.1945, 0.1487, 0.7247], ["Sr", 0.3881, 0.3662, 0.7048], ["La", 0.8629, 0.0906, 0.658], ["O", 0.9203, 0.9987, 0.8078], ["Sr", 0.2157, 0.5588, 0.5575], ["Sr", 0.2131, 0.3094, 0.4896], ["O", 0.9358, 0.7438, 0.6043], ["Sr", 0.9853, 0.7514, 0.0632], ["O", 0.2107, 0.9872, 0.6071], ["N", 0.4216, 0.0064, 0.0993], ["Sr", 0.1776, 0.1657, 0.2054], ["Sr", 0.9466, 0.0208, 0.2011], ["O", 0.2496, 0.0577, 0.8892], ["N", 0.0803, 0.2228, 0.3547], ["O", 0.4597, 0.8948, 0.6263], ["N", 0.3675, 0.8053, 0.8942], ["Sr", 0.3757, 0.6993, 0.0577], ["La", 0.912, 0.2713, 0.9047], ["O", 0.5257, 0.0363, 0.8501], ["O", 0.5766, 0.2483, 0.9914], ["La", 0.9007, 0.2527, 0.3936], ["Sr", 0.6907, 0.3929, 0.4204], ["Sr", 0.7487, 0.1957, 0.0934], ["La", 0.5665, 0.5914, 0.2372], ["Sr", 0.76, 0.4151, 0.6894], ["La", 0.4046, 0.4525, 0.0012], ["Sr", 0.2843, 0.6367, 0.3019], ["Sr", 0.8732, 0.892, 0.4815], ["O", 0.0692, 0.2364, 0.8492], ["N", 0.1246, 0.9903, 0.139], ["N", 0.7428, 0.2686, 0.2732], ["Sr", 0.0637, 0.0625, 0.9377], ["Sr", 0.4787, 0.5245, 0.4775], ["O", 0.5772, 0.3749, 0.7437], ["N", 0.8755, 0.0822, 0.4458], ["Sr", 0.6057, 0.9185, 0.7515], ["N", 0.5653, 0.7468, 0.131], ["N", 0.5229, 0.9965, 0.3874], ["O", 0.3308, 0.2138, 0.6058], ["O", 0.732, 0.5498, 0.3221], ["La", 0.5537, 0.9418, 0.0258], ["Sr", 0.3737, 0.0485, 0.5233], ["O", 0.3395, 0.326, 0.8768], ["O", 0.7892, 0.2226, 0.7636], ["O", 0.2123, 0.7314, 0.4328], ["Sr", 0.5813, 0.5699, 0.7221], ["O", 0.2716, 0.5469, 0.9333], ["O", 0.7076, 0.83, 0.8795], ["Sr", 0.2628, 0.9177, 0.0283], ["Sr", 0.3411, 0.3908, 0.2673], ["Sr", 0.7486, 0.8129, 0.2021], ["O", 0.9151, 0.1361, 0.0278], ["O", 0.2908, 0.4711, 0.422], ["O", 0.0372, 0.9143, 0.3884]]}, "run_times": ["r²SCAN and HSE06 on the channel in our DFT code, 2 runs (3 to 12 atoms): 8 to 30 s each on 16 vCPUs (AMD EPYC, Intel Xeon).", "melt, quench and vibrations of the glass with PET-MAD, 6 runs (100 atoms): 963 to 1,903 s each on 4 vCPUs (AMD EPYC, Intel Xeon).", "r²SCAN relaxation of the glass in our DFT code, 6 runs (100 atoms): 380 to 931 s each on 16 vCPUs (AMD EPYC, Intel Xeon).", "levels of the glass in our DFT code, once with HSE06 and twice with dielectric-dependent PBE0, 6 runs (100 atoms): 345 to 885 s each on 16 vCPUs (AMD EPYC, Intel Xeon).", "melt and quench of the film with PET-MAD, 16 runs (122 atoms): 843 to 2,478 s each on 4 vCPUs (AMD EPYC, Intel Xeon).", "relaxation of the sheet on the film with PET-MAD and D3, 16 runs (158 atoms): 174 to 564 s each on 4 vCPUs (AMD EPYC, Intel Xeon).", "r²SCAN+rVV10 relaxation of the stack in our DFT code, 16 runs (158 atoms): 90 to 187 s each on 16 vCPUs (AMD EPYC, Intel Xeon)."]}